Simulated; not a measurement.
{"film": "amorphous Ga–Zn oxide (Ga:Zn = 5:1)", "defect": "one added H", "method": "Plane-wave PAW DFT in VASP 6.6.1, with the potentials In_d, Ga_d_GW, Zn, O and H, at 450 eV, in a periodic amorphous cell of about 72 metal atoms, made self-consistent at the one k-point (¼, ¼, ¼). Each run begins with a rough one in PBEsol, which in a charged cell gives a BRMIX warning, as it starts from neutral atoms. Every run is a single point at a structure that r²SCAN relaxed in our DFT code, in a cell that a learned potential had quenched. A defect's structure is a minimum from a search about one site. It needn't be the lowest there, nor its charge the stable one. The cell has one defect for about 100 O, and a uniform background cancels any charge. Its O are matched to the perfect film's by the least movement, which also names any vacant site, and a distance from the defect is from the nearest of that site and its H. The O K edge is the absorption of X-rays by one O's 1s electron, in the dipole approximation, as the mean of three polarisations. The cell is made self-consistent, without spin, with a whole 1s electron or half of one taken from that O and from the cell, in the meta-GGA r²SCAN or LAK. With that density held, the empty levels are found at four special k-points. A line's energy is its level, plus the cost in total energy of the whole hole in the same functional, plus one constant for each method, which puts crystalline ZnO's highest peak at 537.6 eV, the median of seven published spectra, which span 1.1 eV. Lines are Gaussians, 1 eV wide at half height, and there are no vibrations or excitations of a second electron. Everything is for 528 to 548 eV. The edge is where the cross-section first reaches 0.25 Mb, the mean energy is weighted by it, and a peak is a maximum that stands out by 3% of the highest. An initial-state shift is the depth of r²SCAN's 1s level with no hole, less the mean in the perfect cell. For that, the levels of the half of the atoms that lie furthest from the defect are aligned with the perfect cell's. The O is the hydroxyl's, or at a vacancy the one within 4 Å whose level the vacancy changes most, up or down. It's compared with the O at the same site of the perfect film. A film's spectrum would be the mean over all its O. The initial-state shifts aren't corrected for the charged defect's periodic images or background. In, Ga and Zn count as bonded to O within 2.65, 2.35 and 2.5 Å, and to H within 2.45, 2.2 and 2.25, and H to O within 1.3.", "film's_making": "The film is modelled by 8 cubic, periodic and stoichiometric cells of 174 atoms, with no surface and no hydrogen of their own. A learned potential cooled each from a melt, at 10 K/ps from 1,900 to 700 K, at no pressure. r²SCAN relaxed the cells to zero pressure, though a cube keeps a shear stress of about 1 GPa, and aged them: it put a vacancy (neutral, and +2) or a proton at each O, or a hydride beside each metal atom, relaxed, undid that and relaxed again, and kept any form that was over 0.04 eV lower with no O–O or metal–metal bond. A wider search can still find lower ones. A sputtered or ALD film isn't made so, and its structure may differ.", "known_errors": "At three sites in r²SCAN with a whole hole, a 3×3×3 mesh in place of the four k-points changed the cross-section by 1% on average, and moved the edge and peaks by at most 0.1 eV, though a faint peak can come or go. No larger cell was tried, and no second code has repeated a spectrum.", "lab_check": "Six measured peaks of crystalline β-Ga₂O₃, In₂O₃ and Mg(OH)₂ were compared with our nearest ones. On the scale that we had fixed beforehand, from the highest peaks of ZnO and MgO, r²SCAN's with a whole hole were 1.0 eV off on average, or 30% of the peaks' spacing, which misses our bar of 15%. That matched different peaks of MgO, so after seeing the spectra we set the scale here on ZnO alone. On it the miss is 0.5 eV (15%) with a whole hole in either functional, which is no fresh test. Half a hole does as well on the oxides, but gives no separate first peak in the hydroxide. The heights weren't checked, and we found no measured spectrum of a film like these or of a defect.", "series": "O K edges: added H atoms in amorphous Ga–Zn oxide (Ga:Zn = 5:1)", "cell": {"name": "cell 6, site 142", "atoms_with_no_defect": "Ga60 Zn12 O102", "side_Å": 12.78, "film's_density_g/cm³": 5.2}, "charge": "+1", "hydrogen_is": "a hydroxyl", "atoms_within_4_Å_of_the_defect_or_described_below,_by_their_numbers_in_this_cell,_xyz_in_Å": "H 174: 0.00 0.00 0.00; O 155: 0.03 -0.50 -0.84; O 82: 0.03 0.33 1.86; O 142: -2.27 0.70 0.17; Ga 23: 1.87 -1.35 -0.79; Ga 15: -1.97 -0.24 -1.43; Ga 4: -1.72 -0.23 1.73; Ga 9: 1.27 1.66 1.96; O 123: -1.56 -2.00 1.46; Zn 68: 0.25 -2.59 1.63; Zn 63: 0.63 0.16 -3.02; O 149: 1.92 -2.40 0.68; O 170: 1.88 1.43 -2.10; O 102: 2.40 2.05 0.53; Ga 29: 1.52 2.84 -0.94; O 114: -1.27 0.95 -2.99; O 75: 1.72 -1.51 -2.58; O 101: -2.88 -1.86 -0.93; O 110: 3.58 -0.56 -0.60; O 97: 0.12 3.74 -0.11; Ga 13: -3.22 2.28 -0.02", "O": "atom 155", "is": "a hydroxyl's O", "neighbours_(and_how_many_O_each_metal_has)": "Ga at 2.03 Å (4 O), Ga at 2.10 Å (5 O), Zn at 2.36 Å (5 O); H at 0.981 Å", "from_the_defect_Å": 0.98, "in_the_perfect_film": "Ga at 1.82 Å (4 O), Ga at 1.96 Å (4 O), Zn at 2.07 Å (6 O)", "moved_from_there_Å": 0.27, "initial-state_shift_in_r²SCAN_eV": 0.94, "of_which_the_change_from_the_perfect_film_eV": 1.34, "absorption_in_the_perfect_film": {"cross-section_in_Mb_at_every_0.5_eV_from_528_eV": {"r²SCAN, whole hole": "0.00 0.00 0.00 0.00 0.00 0.01 0.04 0.13 0.33 0.66 0.97 1.09 0.96 0.91 0.92 0.81 0.71 0.66 0.63 0.62 0.55 0.46 0.46 0.47 0.47 0.48 0.51 0.52 0.50 0.45 0.43 0.44 0.45 0.45 0.40 0.39 0.42 0.41 0.40 0.41 0.47", "r²SCAN, half a hole": "0.00 0.00 0.00 0.00 0.00 0.01 0.05 0.12 0.24 0.41 0.65 0.91 1.12 1.24 1.12 0.98 0.90 0.83 0.82 0.80 0.68 0.59 0.58 0.56 0.54 0.58 0.63 0.64 0.59 0.54 0.54 0.54 0.56 0.50 0.47 0.48 0.47 0.44 0.43 0.48 0.56", "LAK, whole hole": "0.00 0.00 0.00 0.00 0.00 0.01 0.05 0.15 0.39 0.72 0.99 1.05 0.93 0.90 0.88 0.75 0.67 0.64 0.62 0.63 0.54 0.44 0.42 0.45 0.45 0.46 0.49 0.49 0.48 0.44 0.42 0.42 0.43 0.44 0.40 0.39 0.41 0.40 0.38 0.39 0.46"}, "peaks_in_eV_(and_Mb)": {"r²SCAN, whole hole": "533.4 (1.09), 541.3 (0.52)", "r²SCAN, half a hole": "534.5 (1.24), 541.4 (0.64)", "LAK, whole hole": "533.3 (1.06), 541.3 (0.49)"}, "edge_eV": {"r²SCAN, whole hole": 531.85, "r²SCAN, half a hole": 532.02, "LAK, whole hole": 531.75}, "mean_energy_eV": {"r²SCAN, whole hole": 538.63, "r²SCAN, half a hole": 538.94, "LAK, whole hole": 538.56}}, "absorption_with_the_defect": {"cross-section_in_Mb_at_every_0.5_eV_from_528_eV": {"r²SCAN, whole hole": "0.00 0.00 0.00 0.00 0.00 0.00 0.00 0.00 0.00 0.01 0.05 0.21 0.58 0.93 1.07 1.04 1.01 1.04 1.06 1.00 0.95 1.03 1.02 0.97 0.89 0.76 0.65 0.60 0.53 0.47 0.44 0.38 0.35 0.35 0.34 0.32 0.33 0.35 0.36 0.37 0.38", "r²SCAN, half a hole": "0.00 0.00 0.00 0.00 0.00 0.00 0.00 0.00 0.00 0.02 0.07 0.19 0.37 0.61 0.83 0.94 1.00 0.95 0.82 0.72 0.74 0.89 1.09 1.32 1.36 1.20 1.08 0.97 0.83 0.73 0.62 0.53 0.50 0.47 0.43 0.40 0.41 0.40 0.42 0.45 0.42", "LAK, whole hole": "0.00 0.00 0.00 0.00 0.00 0.00 0.00 0.00 0.00 0.01 0.05 0.21 0.56 0.92 1.07 1.06 1.03 1.02 1.03 0.98 0.91 0.98 1.02 0.96 0.87 0.74 0.61 0.57 0.53 0.47 0.44 0.39 0.35 0.35 0.33 0.32 0.32 0.35 0.35 0.36 0.37"}, "peaks_in_eV_(and_Mb)": {"r²SCAN, whole hole": "535.1 (1.07), 536.9 (1.06), 538.7 (1.04)", "r²SCAN, half a hole": "536.1 (1.00), 539.8 (1.37)", "LAK, whole hole": "535.1 (1.08), 538.8 (1.02)"}, "edge_eV": {"r²SCAN, whole hole": 533.56, "r²SCAN, half a hole": 533.69, "LAK, whole hole": 533.58}, "mean_energy_eV": {"r²SCAN, whole hole": 539.28, "r²SCAN, half a hole": 540.0, "LAK, whole hole": 539.26}}, "change_from_the_perfect_film_eV": {"edge": {"r²SCAN, whole hole": 1.72, "r²SCAN, half a hole": 1.67, "LAK, whole hole": 1.83}, "mean energy": {"r²SCAN, whole hole": 0.64, "r²SCAN, half a hole": 1.06, "LAK, whole hole": 0.71}}, "run_times": ["r²SCAN ground state, with core levels and field gradients, in VASP, 2 runs (174 to 175 atoms): 408 to 517 s each on 16 vCPUs (AMD EPYC).", "r²SCAN single point with a core hole, and its absorption at that density, in VASP, 2 runs (174 to 175 atoms): 1,317 to 1,830 s each on 16 vCPUs (AMD EPYC, Intel Xeon).", "r²SCAN single point with half a core hole, and its absorption at that density, in VASP, 2 runs (174 to 175 atoms): 1,551 to 2,057 s each on 16 vCPUs (AMD EPYC).", "LAK single point with a core hole, and its absorption at that density, in VASP, 2 runs (174 to 175 atoms): 1,135 to 1,531 s each on 16 vCPUs (AMD EPYC).", "LAK ground state, with core levels and field gradients, in VASP, 2 runs (174 to 175 atoms): 456 to 816 s each on 16 vCPUs (AMD EPYC)."]}